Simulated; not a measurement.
{"formula": "Rb3U2HfTe6", "space_group": "C2/m", "property": "band gap", "method": {"name": "HSE06, without phonons or spin–orbit coupling", "program": "dft", "known_error": "In our tests HSE06 left no gap in two magnets that are measured to have one of about 1 eV or more."}, "notes": ["The calculation keeps the crystal's symmetry, so it could miss a gap that needs orbitals or charges to order, or atoms to pair.", "The remaining notes are on the crystal's structure and ground state.", "A partly filled 5f shell has several states in r²SCAN, and a calculation can end in one that is up to 0.1 eV per atom above the lowest, with another gap and another ranking of the magnetic orders. In our tests, r²SCAN's volumes for metals with moments on uranium ran from 4% too small to 7% too large.", "DFT can miss strong correlation in the 5f bands of uranium, so the real states at the Fermi level may be quite different.", "r²SCAN+rVV10 can give a metal moments that are too large, or that the real one lacks, and can choose the wrong order."], "caution": "The crystal's structure or ground state is in some doubt; see the notes after the results.", "values": {"band_gap_eV": 0.0}, "structure": {"cell": {"a": 7.682, "b": 13.296, "c": 8.893, "beta": 106.77}, "sites": [["Rb", "2a", 0, 0, 0], ["Rb", "4g", 0, 0.3256, 0], ["U", "4h", 0, 0.1656, 0.5], ["Hf", "2d", 0, 0.5, 0.5], ["Te", "4i", 0.2574, 0, 0.7057], ["Te", "8j", 0.2233, 0.3437, 0.7023]], "relaxed_in": "r²SCAN+rVV10", "starting_structure": "a calculated one from the Alexandria database"}, "ground_state": {"method": "r²SCAN+rVV10", "program": "dft", "energy_above_hull_meV_per_atom": 38, "band_gap_eV": 0.0, "band_gap_with_spin_orbit_eV": 0.0, "magnetic_order": "antiferromagnetic", "kind_of_order_is_decided_in_this_method": false}, "notes_on_the_results": {"notes": ["The remaining notes are on the crystal's structure and ground state.", "The ground state's moments on uranium are the spins alone, without the orbital moments that spin–orbit coupling brings. The real moments on uranium, and their order, may be quite different, and in many such metals they vanish.", "The magnetic order is undecided, since the lowest states are too close to rank with confidence."]}, "run_times": {"this_property": ["HSE06 single point with band energies, 2 runs (24 atoms, 12 k-points, bands at 8 k-points, spin-polarised): 4.0 to 5.8 h each on 32 vCPUs (AMD EPYC).", "PBEsol+U single point, 3 runs (24 atoms, 4 k-points, spin-polarised): 14 to 54 s each on 4 vCPUs, summing to 1.8 min.", "PBEsol+U search for the lowest filling of the orbitals (24 atoms, 4 k-points, spin-polarised, light settings): 1.7 min on 4 vCPUs (AMD EPYC).", "Together these used 311 vCPU-hours."]}}